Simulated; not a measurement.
{"formula": "BiCu3S3", "space_group": "P2_12_12_1", "property": "relaxed structure and ground state", "method": {"name": "AM05", "program": "VASP 6.6.1", "in_general": "The crystal is relaxed with density functional theory in VASP, a plane-wave PAW code, using AM05, a GGA functional, with spin. DFT starts from a learned potential's guess (PET-MAD or PET-OMat) where that lies near the starting structure, and from the starting structure too where the guess goes far. A few collinear magnetic orders are tried wherever a moment survives, and the relaxation keeps the starting symmetry unless such an order lowers it. All this is at 0 K, for perfectly ordered crystals, without zero-point energy, spin–orbit coupling, a Hubbard U or long-range dispersion forces. VASP gives the energies, forces and stresses, and our own optimiser moves the atoms and the cell, with the stress corrected for the finite cutoff.", "caveats": ["Spin–orbit coupling, which is left out, may narrow or close this gap. In our tests on 266 insulators with bismuth, pooled over methods from PBE and r²SCAN to hybrids and G₀W₀, it took 0.45 eV off the gap in the median, and up to 1.7."]}, "values": {"volume_Å3_per_atom": 18.27, "density_g_per_cm3": 6.44, "band_gap_eV": 0.65, "least_direct_gap_eV": 0.89, "magnetic_order": "none"}, "structure": {"cell": {"a": 6.571, "b": 7.421, "c": 10.491}, "sites": [["Bi", "4a", 0.1278, 0.1736, 0.2598], ["Cu", "4a", 0.0208, 0.5488, 0.544], ["Cu", "4a", 0.0506, 0.1952, 0.5997], ["Cu", "4a", 0.1212, 0.3685, 0.9172], ["S", "4a", 0.0962, 0.8051, 0.4261], ["S", "4a", 0.1099, 0.8207, 0.0686], ["S", "4a", 0.1204, 0.5515, 0.7473]], "relaxed_in": "AM05", "starting_structure": "a measured one from the Crystallography Open Database", "before_relaxation": {"space_group": "P2_12_12_1", "cell": {"a": 6.716, "b": 7.723, "c": 10.395}, "sites": [["Bi", "4a", 0.1286, 0.1972, 0.256], ["Cu", "4a", 0.0263, 0.5573, 0.5356], ["Cu", "4a", 0.0784, 0.1904, 0.6047], ["Cu", "4a", 0.1376, 0.3518, 0.9017], ["S", "4a", 0.0862, 0.8214, 0.4305], ["S", "4a", 0.0922, 0.8177, 0.0633], ["S", "4a", 0.1092, 0.5542, 0.7462]]}}, "measured": ["Measured at an unlisted temperature: a = 6.716 Å, b = 7.723 Å and c = 10.395 Å (Kocman and Nuffield, Acta Crystallographica B, 1973; COD 9007578). The relaxed volume is 5.1% smaller. In the measured cell, the relaxed fractional coordinates put every atom within 0.24 Å of its measured place."], "notes_on_the_results": {"notes": ["Relaxed BiCu₃S₃: space group P2_12_12_1, 28 atoms in the primitive cell, 18.27 Å³ per atom, 6.44 g/cm³", "Neighbours: Bi has 5 S (3 at 2.62 to 2.63 and 2 at 3.25 to 3.30 Å) and 1 Cu at 3.29 Å [3 more S at 3.64 to 3.73 Å]. Cu1 has 4 S (3 at 2.23 to 2.32 and 1 at 3.01 Å) and 3 Cu (1 at 2.58, 1 at 2.70 and 1 at 2.77 Å) [CuS₄, with angles of 88 to 129°]. Cu2 has 4 S (1 at 2.23, 2 at 2.26 and 1 at 3.10 Å) and 2 Cu at 2.68 and 2.70 Å [CuS₃ trigonal plane; 1 more S at 3.43 Å]. Cu3 has 3 S (1 at 2.23, 1 at 2.24 and 1 at 2.26 Å) and 3 Cu (1 at 2.58, 1 at 2.68 and 1 at 2.77 Å). S1 has 4 Cu (3 at 2.23 to 2.32 and 1 at 3.01 Å) and 2 Bi at 2.63 and 3.25 Å. S2 has 3 Cu (1 at 2.24 and 2 at 2.26 Å) and 2 Bi at 2.62 and 3.30 Å. S3 has 4 Cu (2 at 2.23, 1 at 2.24 and 1 at 3.10 Å) and 1 Bi at 2.63 Å.", "DFT ends in this structure from the starting structure.", "Elemental S couldn't be calculated in AM05, so there is no formation energy.", "Magnetism: no moments survive from a start with parallel spins.", "Band gap (AM05): 0.65 eV, indirect, from a point near k = (0, 0.27, 0) to a point near k = (0.5, 0.16, 0.5). The least direct gap is 0.89 eV, at a point near k = (0, 0.27, 0). Spin–orbit coupling, which is left out, may narrow or close this gap. In our tests on 266 insulators with bismuth, pooled over methods from PBE and r²SCAN to hybrids and G₀W₀, it took 0.45 eV off the gap in the median, and up to 1.7. Here k is in the reciprocal axes of the conventional cell."]}, "run_times": {"this_calculation": ["The learned potential PET-MAD, first guess at the structure, which DFT may not use (28 atoms): 15 s on 4 vCPUs (Intel Xeon).", "VASP, AM05 single point, 7 runs (28 atoms): from 1.9 min (12 k-points, spin-polarised, light settings) to 5.8 min (64 k-points) on 32 vCPUs, summing to 23 min.", "The learned potential PET-OMat, finite-difference Hessian to precondition DFT's relaxation, 3 runs (28 atoms): 16 to 18 s each on 4 vCPUs (AMD EPYC), summing to 51 s.", "VASP, AM05 relaxation, 3 runs (28 atoms): from 5.7 min (24 k-points, 3 steps) to 16 min (12 k-points, 7 steps) on 32 vCPUs, summing to 32 min.", "VASP, AM05 single point with band energies (28 atoms, 48 k-points, bands at 130 k-points): 15 min on 32 vCPUs (AMD EPYC).", "Together these used 37 vCPU-hours."]}}